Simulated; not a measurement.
{"formula": "Ge3Sb2O9", "space_group": "P6_3/m", "property": "electric field gradients and quadrupole couplings", "method": {"name": "r²SCAN+rVV10", "program": "dft", "known_error": "In our tests on 74 crystals, 83 quadrupole couplings of various elements lay typically 10% from the measured ones, and within 25% four times in five, though small ones can be far off."}, "notes": ["The gradients are for atoms at rest. Vzz is the tensor's principal value of largest size. A coupling is the size of eQVzz/h, for the isotope's tabulated quadrupole moment Q (Stone, IAEA, INDC(NDS)-0833, 2021). A site's number counts its element's sites in the structure's order.", "Spin–orbit coupling is left out, which can move the gradients at and beside Sb. In our tests it moved some heavy elements' by next to nothing, and Bi's in Bi₂Se₃ by over half.", "The remaining notes are on the crystal's structure and ground state.", "The gap in r²SCAN+rVV10 is typically 20 to 30% too narrow, by our tests."], "values": {"sites": {"Ge": {"Vzz_1e21_V_per_m2": 5.19, "asymmetry": 0.35, "isotope": "73Ge", "quadrupole_coupling_size_MHz": 24.6, "highest_NQR_line_MHz": 4.06}, "Sb": {"Vzz_1e21_V_per_m2": -40.2, "asymmetry": 0.0, "Vzz_axis": "along c", "isotope": "121Sb", "quadrupole_coupling_size_MHz": 528, "highest_NQR_line_MHz": 159}, "O1": {"Vzz_1e21_V_per_m2": 11.6, "asymmetry": 0.63, "isotope": "17O", "quadrupole_coupling_size_MHz": 7.16, "highest_NQR_line_MHz": 2.01}, "O2": {"Vzz_1e21_V_per_m2": 11.3, "asymmetry": 0.47, "isotope": "17O", "quadrupole_coupling_size_MHz": 7.02, "highest_NQR_line_MHz": 2.02}}}, "structure": {"cell": {"a": 7.061, "c": 9.54}, "sites": [["Ge", "6h", 0.0815, 0.29, 0.25], ["Sb", "4f", "1/3", "2/3", 0.5184], ["O", "6h", 0.2649, 0.1917, 0.25], ["O", "12i", 0.0976, 0.433, 0.0985]], "relaxed_in": "r²SCAN+rVV10", "starting_structure": "a measured one from the Crystallography Open Database"}, "ground_state": {"method": "r²SCAN+rVV10", "program": "dft", "energy_above_hull_meV_per_atom": 54, "magnetic_order": "none"}, "notes_on_the_results": {"notes": ["By Löwdin's projections, Sb's p orbital along the axis of Vzz holds 0.81 electrons, and the two across it 0.47 each on average. These counts move charge from anions to cations, so they compare only between sites with like neighbours, and to about 0.03 electron. In our tests such counts followed large changes of a gradient, but not always those of about 10%."]}, "run_times": {"this_property": ["r²SCAN+rVV10 single point with electric field gradients (28 atoms, 108 k-points): 8 s on 16 vCPUs (AMD EPYC).", "r²SCAN+rVV10 single point (28 atoms, 108 k-points): 13 s on 16 vCPUs (AMD EPYC).", "Together these used 5.6 vCPU-minutes."]}}